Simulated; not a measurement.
{"formula": "Sc2NiAl4Si2", "space_group": "I4/mmm", "property": "relaxed structure and formation energy", "method": {"name": "r²SCAN", "program": "dft", "known_error": "On alloys and other crystals with few anions or none in our tests, it missed measured formation enthalpies by 0.05 eV per atom and volumes by 1.5% on average. Its competing phases and elements may have used one too. Put on one zero, their energies agreed within 0.13 meV per atom in nine of ten, but about one magnetic run in fifty ended in another state."}, "notes": ["A learned potential took the relaxation's first steps, and DFT finished it. No distortion of lower symmetry was looked for, except any that an order of spins or orbitals brings, so the crystal may be unstable against one.", "The hull is built from a list of measured and predicted phases of these elements, in the same method. Most of those were relaxed by a learned potential and then loosely by DFT, which in a few left the potential's cell as it was.", "In our tests the cohesive energies of 22 transition metals missed by 0.4 eV per atom on average, and a compound carries its elements' errors in proportion.", "The states at the Fermi level are averaged over about 0.1 eV.", "Our list of phases has no other structure of this formula, so none was compared."], "structure": {"cell": {"a": 3.987, "c": 18.611}, "sites": [["Sc", "4e", 0, 0, 0.1884], ["Ni", "2a", 0, 0, 0], ["Al", "8g", 0, 0.5, 0.0711], ["Si", "4e", 0, 0, 0.334]], "relaxed_in": "r²SCAN", "before_relaxation": {"source": "a calculated one, made by putting other elements into a structure from the Materials Project or the Crystallography Open Database and relaxing it with the learned potential PET-OMat", "space_group": "I4/mmm", "cell": {"a": 3.999, "c": 18.781}, "sites": [["Sc", "4e", 0, 0, 0.1888], ["Ni", "2a", 0, 0, 0], ["Al", "8g", 0, 0.5, 0.0717], ["Si", "4e", 0, 0, 0.3342]]}}, "values": {"formation_energy_eV_per_atom": -0.596, "energy_above_hull_meV_per_atom": 7, "cohesive_energy_eV_per_atom": 4.64, "band_gap_eV": 0.0, "states_at_fermi_level_per_eV_per_atom": 0.32, "unenhanced_sommerfeld_coefficient_mJ_per_K2_per_mol_of_atoms": 0.76, "density_g_per_cm3": 3.51, "volume_Å3_per_atom": 16.44, "magnetic_order": "none", "dimensions_of_bonding": 3, "is_polar": false, "nearest_neighbours_Å": {"Ni–Al": 2.39, "Al–Si": 2.66, "Sc–Si": 2.71}, "neighbours": {"Sc": "5 Si (1 at 2.71 and 4 at 2.85 Å), 4 Al at 2.96 Å, 1 Ni at 3.51 Å and 4 Sc at 3.64 Å", "Ni": "8 Al at 2.39 Å [cube]", "Al": "2 Ni at 2.39 Å (113° apart), 5 Al (1 at 2.65 and 4 at 2.82 Å), 2 Si at 2.66 Å and 2 Sc at 2.96 Å", "Si": "4 Al at 2.66 Å and 5 Sc (1 at 2.71 and 4 at 2.85 Å)"}, "shortest_distances_of_other_pairs_Å": {"Ni–Ni": 3.99, "Si–Si": 3.99}, "lowest_mixture_of_other_formulas": [{"formula": "ScNi3Al9", "space_group": "R32", "share_of_atoms": 0.481, "formation_energy_eV_per_atom": -0.54, "structure_is_by_analogy": true}, {"formula": "Sc2AlSi2", "space_group": "P4/mbm", "share_of_atoms": 0.417, "formation_energy_eV_per_atom": -0.739, "structure_is_from": "the Materials Project"}, {"formula": "Sc2Al3Si2", "space_group": "C2/m", "share_of_atoms": 0.065, "formation_energy_eV_per_atom": -0.537, "structure_is_by_analogy": true}, {"formula": "Si", "share_of_atoms": 0.037}], "energy_above_that_mixture_meV_per_atom": 7}, "notes_on_the_results": {"notes": ["The formation energy is relative to hcp Sc (ferromagnetic in r²SCAN, unlike the real metal; the moments lower it by about 40 meV per atom), ferromagnetic fcc Ni, fcc Al and diamond Si.", "No lower state came from starting with parallel or opposed spins."]}, "run_times": {"relaxation_and_ground_state": ["The learned potential PET-OMat, first guess at the structure, which DFT may not use (9 atoms): 8 s on 4 vCPUs (Intel Xeon).", "r²SCAN single point, 11 runs: from 7 s (9 atoms, 256 k-points, light settings) to 29 s (18 atoms, 128 k-points, spin-polarised, light settings) on 4 vCPUs (AMD EPYC), summing to 2.4 min.", "r²SCAN single point, 2 runs (18 atoms, spin-polarised, light settings): 10 s (128 k-points) and 15 s (196 k-points) on 16 vCPUs (AMD EPYC).", "r²SCAN relaxation (9 atoms, 256 k-points, 5 steps): 16 s on 4 vCPUs (AMD EPYC).", "r²SCAN single point with band energies (9 atoms, 400 k-points, bands at 157 k-points): 7 s on 16 vCPUs (AMD EPYC).", "Together these used 20 vCPU-minutes."]}}